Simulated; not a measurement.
{"formula": "Cu2ZnSnSe3S", "space_group": "Cm", "property": "effective masses", "method": {"name": "HSE06 with spin–orbit coupling and without phonons, as the bare bands' conductivity masses, averaged over each edge's carriers at 300 K", "program": "dft"}, "notes": ["The remaining notes are on the crystal's structure and ground state.", "r²SCAN puts Cu's and Ag's filled d levels too high, so such a compound's gap is typically 0.6 to 1.1 eV too narrow, and can close."], "caution": "Some of these results are doubtful; see the notes after them.", "structure": {"cell": {"a": 7.919, "b": 7.966, "c": 6.894, "beta": 125.12}, "sites": [["Cu", "4b", 0, 0.2357, 0], ["Zn", "2a", -0.0032, 0, 0.4789], ["Sn", "2a", 0.4885, 0, 0.4852], ["Se", "2a", 0.615, 0, 0.2141], ["Se", "4b", 0.1282, 0.24, 0.7553], ["S", "2a", 0.1062, 0, 0.2249]], "relaxed_in": "r²SCAN", "starting_structure": "a calculated one from the Materials Project"}, "values": {"electron_mass_mₑ": 0.12, "electron_mass_in_the_lightest_direction_mₑ": 0.12, "electron_mass_in_the_heaviest_direction_mₑ": 0.13, "electron_density_of_states_mass_mₑ": 0.11, "effective_density_of_conduction_states_at_300_K_per_cm3": 9.7e+17, "hole_mass_mₑ": 0.58, "hole_mass_in_the_lightest_direction_mₑ": 0.32, "hole_mass_in_the_heaviest_direction_mₑ": 1.4, "hole_density_of_states_mass_mₑ": 0.66, "effective_density_of_valence_states_at_300_K_per_cm3": 1.3e+19}, "ground_state": {"method": "r²SCAN", "program": "dft", "energy_above_hull_meV_per_atom": 20, "magnetic_order": "none"}, "notes_on_the_results": {"notes": ["Electrons at 300 K, from the DFT code's levels in HSE06, with spin–orbit coupling. The sums are on a k-mesh of 69,360 points, calculated only where there are carriers. HSE06's levels were found at 119 distinct points, and give a gap of 0.68 eV. The electrons lie in one valley at Γ.", "Over all their valleys, the conductivity mass is 0.13 mₑ at 20° from c and 0.12 across that direction, with a harmonic mean of 0.12. The density-of-states mass is 0.11 mₑ, and so the complexity factor is 0.9, which is that mass over the conductivity mass's harmonic mean in all three directions, both unrounded, to the power 3/2. Among the calculated states within 0.1 eV of the edge, the next band lies at least 1.75 eV higher at the same wavevector.", "By our limits, HSE06 was made self-consistent on a thinned k-mesh here. In our tests such a mesh left light masses up to 7% off where the direct gap was under 0.8 eV.", "Holes at 300 K, from the DFT code's levels in HSE06, with spin–orbit coupling. The sums are on a k-mesh of 69,360 points, calculated only where there are carriers. HSE06's levels were found at 2,459 distinct points, and give a gap of 0.68 eV. The holes lie in one valley at Γ.", "Over all their valleys, the conductivity mass is 0.32 mₑ at 12° from a, 0.71 at 12° from the normal to the ab plane and 1.44 along b, with a harmonic mean of 0.58. The density-of-states mass is 0.66 mₑ, and so the complexity factor is 1.2, which is that mass over the conductivity mass's harmonic mean in all three directions, both unrounded, to the power 3/2. Among the calculated states within 0.1 eV of the edge, the next band lies at least 0.03 eV lower at the same wavevector. At the centre of the edge's valley, the two are 0.07 eV apart.", "These values aren't quite converged: between two k-meshes the masses differ by up to 5%, and the complexity factors by up to 0%."], "on_the_method": {"known_error": "We have no test on so narrow a gap, and in our tests on 15 crystals without moments and with gaps over 1 eV, HSE06's electron masses were typically 10% from the measured ones, while holes' are less sure."}}, "run_times": {"this_property": ["HSE06 single point with band energies, 2 runs (8 atoms, 75 k-points): 36 s (bands at 3 k-points) and 69 s (bands at 5 k-points) on 16 vCPUs (AMD EPYC).", "HSE06 single point (8 atoms, 75 k-points): 53 s on 16 vCPUs (AMD EPYC).", "r²SCAN single point with band energies, 2 runs (8 atoms, 32 k-points, bands at 88 k-points): 28 to 33 s each on 4 vCPUs (AMD EPYC).", "HSE06+SOC single point with band energies, 227 runs (8 atoms, 45 k-points): from 3.2 min (bands at 11 k-points) to 23 min (bands at 12 k-points) on 16 vCPUs, summing to 25 h.", "Together these used 401 vCPU-hours."]}}